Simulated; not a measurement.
{"formula": "HoPdIn", "space_group": "P-62m", "property": "surface energy and work function", "of": {"face": "(1 0 -1 0)", "termination": "half a plane of HoPdIn, with In at 1.73 Å beneath it as cut"}, "method": {"name": "r²SCAN on a slab", "program": "our DFT code", "known_error": "In our r²SCAN tests, work functions were 0.2 eV too low on average and up to 0.7 (37 faces of 16 crystals), and five elements' mean surface energies within 21% of measurement; compounds' are untested."}, "notes": ["The surface stress is rough: in our test on one face of a metal, it went from 0.8 to 1.9 N/m with the mesh and the thickness.", "The cut leaves half of one plane on each side, and a face that ends in a whole plane can have very different values.", "The slab is bare and stoichiometric. A learned potential (PET-OMat) chose its cut and starting positions, from which r²SCAN relaxed it. A reconstruction may have been missed, and no other thickness was tried.", "The remaining notes are on the crystal's structure and ground state.", "Ho is calculated as trivalent, with its 4f electrons held in the core, so their moment and levels are left out. Its PAW file is pslibrary's, regenerated with an added f projector that was set by agreement with VASP."], "caution": "The crystal's structure or ground state is in some doubt; see the notes after the results.", "values": {"surface_energy_J_per_m2": 1.33, "work_function_eV": 3.91, "tensile_surface_stress_averaged_over_directions_N_per_m": 0.9, "outer_atoms_move_out_from_slab_middle_A": {"Pd": -0.27, "In": 0.14, "Ho": -0.35}}, "structure": {"cell": {"a": 7.667, "c": 3.776}, "sites": [["Ho", "3f", 0.4072, 0, 0], ["Pd", "1a", 0, 0, 0], ["Pd", "2d", "1/3", "2/3", 0.5], ["In", "3g", 0.7393, 0, 0.5]], "relaxed_in": "r²SCAN", "starting_structure": "a calculated one from the Materials Project", "slab": {"atoms": 36, "thickness_A": 13.3, "surface_cell": {"a": 3.78, "b": 15.33, "gamma": 90.0}}}, "ground_state": {"method": "r²SCAN", "program": "our DFT code", "energy_above_hull_meV_per_atom": 0, "magnetic_order_without_4f_moments": "none"}, "notes_on_the_results": {"notes": ["The cut breaks 13.8 Ho–In (3.33 Å), 13.8 Ho–Pd (2.99 to 3.12 Å) and 10.4 Pd–In (2.75 to 2.88 Å) bonds per nm², for the two new faces together.", "Another cut of this face gives 1.34 J/m², as the mean of its two sides.", "The remaining notes are on the crystal's structure and ground state.", "Learned potentials relaxed some other structures of this formula and put them higher, and DFT didn't calculate them, so one may still be lower."]}, "run_times": {"this_property": ["The learned potential PET-OMat, first guess at the structure, which DFT may not use (9 atoms): 8 s on 4 vCPUs (AMD EPYC).", "The learned potential PET-OMat, screening and relaxations of candidate slabs, 3 runs (at most 112 atoms): from 66 s (1 face) to 4.9 min (10 faces) on 16 vCPUs, summing to 7.3 min.", "Our DFT code, r²SCAN relaxation in a fixed cell, 5 runs (cell with vacuum): from 28 s (18 atoms, 50 k-points, 4 steps) to 92 s (36 atoms, 25 k-points, 5 steps) on 16 vCPUs (AMD EPYC), summing to 4.7 min.", "Our DFT code, r²SCAN single point, 6 runs: from 41 s (18 atoms, 120 k-points, cell with vacuum) to 80 s (36 atoms, 49 k-points, cell with vacuum) on 16 vCPUs (AMD EPYC), summing to 6.4 min.", "Our DFT code, r²SCAN single point, 3 runs (9 atoms): from 1.8 min (1,200 k-points) to 2.2 min (1,275 k-points) on 4 vCPUs (AMD EPYC), summing to 6.1 min.", "Together these used 5.3 vCPU-hours.", "These runs were for 5 cuts of its faces together."]}}